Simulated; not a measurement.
{"formula": "TlNiTc2O8", "space_group": "C2/m", "property": "electric field gradients and quadrupole couplings", "method": {"name": "r²SCAN+U (U = 2.4 eV on Ni)", "program": "our DFT code", "known_error": "In our tests on 74 crystals, none a known magnet or with a U, 83 quadrupole couplings lay typically 10% from the measured ones, but small ones can be far off, and in four salts with nearly degenerate d orbitals Fe's Mössbauer splittings were mostly 1.6 to 3 times too large."}, "notes": ["The gradients are for atoms at rest. Vzz is the tensor's principal value of largest size. A coupling is the size of eQVzz/h, for the isotope's tabulated quadrupole moment Q (Stone, IAEA, INDC(NDS)-0833, 2021). A site's number counts its element's sites in the structure's order.", "Spin–orbit coupling is left out, which can move the gradients at and beside Tl. In our tests it moved some heavy elements' by next to nothing, and Bi's in Bi₂Se₃ by over half.", "The gradient at Ni is less sure than the known error says. In our repeats of gradients over 0.3 × 10²¹ V/m² that passed our other checks, our DFT code's and VASP's sizes differed by over a quarter at 17 of 48 sites of Ni and 12 of 44 of Ir, against 4% of all others.", "We haven't compared a gradient at Tl with measurement, so the known error doesn't cover it.", "The gradients are those of the magnetic state, whose order, uneven filling of the orbitals or slight distortion can give a site a gradient or an asymmetry that the structure's symmetry forbids. Where it makes a site's atoms differ, the largest is given. An NQR line leaves out the hyperfine field of that order, which would split it.", "The remaining notes are on the crystal's structure and ground state.", "r²SCAN+U can choose the wrong magnetic order, or give one to a crystal that really has none."], "caution": "Some of these results are doubtful; see the notes after them.", "structure": {"cell": {"a": 8.817, "b": 5.719, "c": 7.913, "beta": 96.16}, "sites": [["Tl", "2a", 0, 0, 0], ["Ni", "2c", 0, 0, 0.5], ["Tc", "4i", 0.3797, 0, 0.7053], ["O", "4i", 0.227, 0, 0.5478], ["O", "4i", 0.3143, 0, 0.9019], ["O", "8j", 0.0093, 0.2493, 0.3153]], "relaxed_in": "r²SCAN+U (U = 2.4 eV on Ni)", "starting_structure": "a calculated one from the Alexandria database"}, "values": {"sites": {"Tl": {"Vzz_1e21_V_per_m2": -11.1, "asymmetry": 0.17}, "Ni": {"Vzz_1e21_V_per_m2": -1.04, "asymmetry": 0.31, "isotope": "61Ni", "quadrupole_coupling_size_MHz": 4.08, "highest_NQR_line_MHz": 2.07}, "Tc": {"Vzz_1e21_V_per_m2": 7.74, "asymmetry": 0.57, "isotope": "99Tc", "quadrupole_coupling_size_MHz": 24.1, "highest_NQR_line_MHz": 3.91}, "O1": {"Vzz_1e21_V_per_m2": 5.18, "asymmetry": 0.56, "Vzz_axis": "towards a neighbouring Tc", "isotope": "17O", "quadrupole_coupling_size_MHz": 3.21, "highest_NQR_line_MHz": 0.913}, "O2": {"Vzz_1e21_V_per_m2": -3.24, "asymmetry": 0.97, "isotope": "17O", "quadrupole_coupling_size_MHz": 2.01, "highest_NQR_line_MHz": 0.534}, "O3": {"Vzz_1e21_V_per_m2": 4.93, "asymmetry": 0.2, "Vzz_axis": "towards a neighbouring Tc", "isotope": "17O", "quadrupole_coupling_size_MHz": 3.05, "highest_NQR_line_MHz": 0.909}}}, "ground_state": {"method": "r²SCAN+U", "program": "our DFT code", "energy_above_hull_meV_per_atom": 57, "magnetic_order": "ferromagnetic"}, "notes_on_the_results": {"notes": ["By Löwdin's projections, O1's p orbital along the axis of Vzz holds 1.50 electrons, and the two across it 1.66 each on average; O2's p orbital along the axis of Vzz holds 1.64 electrons, and the two across it 1.53 each on average; O3's p orbital along the axis of Vzz holds 1.50 electrons, and the two across it 1.66 each on average. These counts move charge from anions to cations, so they compare only between sites with like neighbours, and to about 0.03 electron. In our tests an imbalance of under 0.2 electron followed the gradient poorly.", "At Tl, Ni and Tc, a coarser mesh of k-points may change the gradient by up to a quarter, or by 0.04 × 10²¹ V/m² where it is small.", "Where the asymmetry is near 1, Vzz's sign and axis say little.", "The remaining notes are on the crystal's structure and ground state.", "The electrons with a U may settle in several states, and this is the lowest that a search found in this cell.", "The ground state's Fermi level lies about 0.3 eV above a gap of about 2.5 eV, with 1 electron between them for every 12 atoms.", "The crystal comes out as a metal with its U, which suits insulators: a U favours moments, and an order of charges or orbitals that would open a gap can be missed."]}, "run_times": {"this_property": ["Our DFT code, r²SCAN+U single point with electric field gradients, 2 runs (12 atoms, spin-polarised): 74 s (480 k-points) and 91 s (968 k-points) on 16 vCPUs (Intel Xeon).", "Our DFT code, r²SCAN+U single point (12 atoms, 480 k-points, spin-polarised): 79 s on 16 vCPUs (Intel Xeon).", "Together these used 65 vCPU-minutes."]}}